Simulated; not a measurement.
{"material": "amorphous Ta₄₇W₂₀Ti₁₁Te₂₂ oxide", "family": "optical oxide films and glasses", "design": {"base": "Ta", "second": "Te", "second_percent": 22, "third": "Ti", "third_percent": 11, "fourth": "W", "fourth_percent": 20}, "nominal_atomic_percent": {"O": 70.89, "Ta": 13.68, "Te": 6.4, "Ti": 3.2, "W": 5.82}, "method": "One cell of this glass, which learned potentials quenched from the melt and DFT then relaxed. One cell's values scatter about the glass's. Springs kept the hot anions from pairing. So fast a quench leaves more disorder than a real glass has, and the composition may really crystallise or unmix. VASP then calculated the cells in r²SCAN+rVV10 at one k-point, without spin. A cell counts as relaxed if no force is over 0.15 eV/Å. A learned potential proposes how the ions follow a strain or a field, and directions in which it slides are pinned. That can leave one cell's modulus a fifth too high. The moduli are Voigt's averages, an upper bound. Neighbours are counted within 1.32 times the cation's usual distance to its three nearest anions, and their means are over the cations. The mean bond length averages each kind of bond's median. The formation energy is from the elements' crystals and molecules, whose runs had their own cutoff and k-meshes, with no correction. The electrons' responses are plain r²SCAN's. The spectrum is of independent electrons on a finer mesh, with the empty bands raised by HSE06's shift. Tauc's line is fitted where α is 30,000 to 200,000 per cm, and no gap is given where it ends well below the cells' lowest transitions. The index is at 633 nm, from ε∞ in a finite field, with that spectrum's dispersion.", "check_against_measurements": {"summary": "Against measurements on dense films and bulk glasses of oxides and oxynitrides, this method's mean error, and its root-mean-square error in a change, were: density 1% low and 5% (45 cases); Young's modulus 18% low and 21% (29 cases); index 1% high and 3% (34 cases); dielectric constant κ 3% low and 37% (76 cases); Tauc gap 13% low and 23% (31 cases, and 1 with no value). Over amorphous materials of all sorts, they were 1% high and 2% for 50 bond lengths, and 1% high and 13% for 53 coordination numbers. No formation energy or thermal conductivity was compared.", "properties": {"density": {"bar": "met", "least_change_taken_as_resolved": "12%"}, "Young's modulus": {"bar": "missed, with an error in a change of 21% (23% among films), against a bar of 11% and 64% for predicting no change", "least_change_taken_as_resolved": "26%"}, "refractive index": {"bar": "missed, with an error in a change of 4.1% among films, against a bar of 3.5% and 19% for predicting no change", "least_change_taken_as_resolved": "7%"}, "dielectric constant κ": {"bar": "missed, with an error in a change of 37% (45% among films), against a bar of 15% and 90% for predicting no change", "least_change_taken_as_resolved": "57%"}, "Tauc gap": {"bar": "missed, with an error in a change of 23%, against a bar of 9% and 39% for predicting no change", "least_change_taken_as_resolved": "26%"}, "mean bond length": {"bar": "missed, with an error in a change of 2.7% among films, against a bar of 2% and 22% for predicting no change", "least_change_taken_as_resolved": "4%"}, "mean coordination number": {"bar": "missed, with an error in a change of 13% (15% among films), against a bar of 10% and 69% for predicting no change", "least_change_taken_as_resolved": "17%"}}}, "atoms_in_the_cell": {"O": 73, "Ta": 14, "Te": 7, "Ti": 3, "W": 6}, "density_g_per_cm3": 6.318, "youngs_modulus_gpa": 78.354, "mean_coordination": 5.1, "mean_bond_length_angstrom": 1.923, "formation_energy_ev_per_atom": -2.467, "bulk_modulus_gpa": 51.648, "shear_modulus_gpa": 31.413, "failures": [], "structure_from_the_learned_potential": {"cubic_cell_side_angstrom": 11.645, "positions_angstrom": {"O": [[4.314, 5.78, 5.376], [5.121, 4.144, 7.419], [0.724, 10.992, 1.719], [1.08, 9.067, 9.383], [1.282, 3.975, 9.495], [9.251, 2.055, 4.205], [1.288, 7.345, 4.614], [0.144, 10.057, 7.119], [5.337, 0.397, 4.521], [7.213, 1.04, 0.754], [6.56, 9.462, 7.97], [1.944, 0.192, 8.207], [2.878, 9.082, 6.268], [1.1, 2.627, 7.054], [5.067, 10.665, 1.46], [7.701, 8.543, 10.319], [4.937, 0.719, 10.81], [7.692, 6.893, 5.897], [7.51, 3.476, 6.181], [5.477, 9.777, 5.664], [10.691, 5.03, 0.424], [8.526, 7.574, 3.57], [7.355, 0.342, 6.39], [11.042, 2.109, 0.193], [0.362, 7.605, 1.418], [1.521, 9.493, 3.568], [3.357, 6.528, 11.537], [0.824, 1.562, 3.132], [7.655, 9.886, 1.18], [8.984, 2.924, 1.558], [3.283, 8.317, 1.907], [8.578, 2.179, 10.627], [4.576, 3.189, 4.688], [3.276, 0.296, 2.814], [5.781, 7.943, 1.726], [10.587, 7.388, 9.788], [4.904, 5.218, 2.658], [4.641, 7.334, 7.64], [3.667, 5.252, 9.257], [1.765, 4.723, 4.683], [2.644, 6.048, 2.633], [2.96, 10.703, 11.221], [8.111, 9.581, 5.301], [4.735, 1.858, 1.446], [2.073, 1.434, 0.669], [10.298, 10.103, 0.034], [9.924, 2.963, 6.905], [2.734, 3.993, 0.187], [10.497, 6.64, 5.168], [0.591, 11.416, 10.498], [8.399, 4.774, 4.15], [6.623, 2.236, 3.128], [9.453, 7.676, 0.723], [1.046, 6.309, 10.737], [9.715, 0.244, 1.722], [3.805, 9.996, 8.692], [10.281, 3.928, 9.772], [9.672, 9.903, 8.784], [7.662, 11.455, 3.526], [11.354, 5.119, 7.372], [6.579, 2.039, 8.666], [2.229, 5.702, 6.968], [11.155, 1.54, 8.727], [7.406, 11.283, 9.987], [9.553, 8.098, 7.155], [1.394, 11.223, 5.185], [0.497, 7.651, 6.943], [5.756, 5.829, 0.266], [3.048, 3.061, 2.884], [6.043, 3.231, 11.031], [8.248, 4.713, 11.472], [10.904, 4.247, 4.926], [10.756, 9.175, 4.863]], "Ta": [[6.641, 1.478, 10.51], [4.817, 1.794, 3.372], [0.578, 5.766, 5.806], [10.996, 6.764, 11.561], [3.562, 4.745, 4.054], [11.194, 8.566, 8.355], [1.103, 9.27, 5.604], [3.791, 0.355, 0.71], [11.343, 0.12, 0.41], [1.701, 7.784, 2.711], [8.223, 1.313, 2.309], [4.29, 6.615, 1.448], [11.443, 3.455, 8.288], [4.544, 9.13, 7.254]], "Te": [[0.456, 0.788, 7.208], [1.482, 2.84, 1.829], [5.966, 9.342, 0.483], [9.456, 9.377, 1.577], [6.672, 4.309, 0.811], [6.017, 2.586, 6.893], [7.248, 6.283, 4.203]], "Ti": [[1.591, 11.515, 3.352], [2.095, 10.569, 9.598], [3.958, 5.638, 7.32]], "W": [[9.669, 3.356, 11.419], [9.405, 8.076, 5.37], [7.888, 9.782, 9.138], [6.861, 10.936, 5.111], [9.324, 3.46, 5.261], [2.388, 5.077, 10.481]]}}, "structure_relaxed_by_dft": {"cubic_cell_side_angstrom": 11.536, "positions_angstrom": {"O": [[4.294, 5.839, 5.286], [5.082, 4.124, 7.287], [0.756, 10.742, 1.779], [1.109, 8.924, 9.305], [1.386, 3.788, 9.35], [9.175, 1.983, 4.138], [1.241, 7.27, 4.54], [0.118, 9.918, 7.072], [5.299, 0.482, 4.531], [7.165, 0.997, 0.728], [6.545, 9.381, 7.849], [1.835, 0.137, 8.061], [2.848, 8.979, 6.283], [1.045, 2.484, 6.885], [5.058, 10.615, 1.486], [7.616, 8.461, 10.233], [4.854, 0.762, 10.697], [7.599, 6.804, 5.868], [7.379, 3.372, 6.057], [5.378, 9.688, 5.571], [10.613, 4.937, 0.595], [8.404, 7.488, 3.541], [7.285, 0.333, 6.39], [10.993, 2.11, 0.225], [0.345, 7.583, 1.354], [1.706, 9.419, 3.635], [3.275, 6.475, 11.362], [0.731, 1.539, 3.066], [7.613, 9.794, 1.187], [8.844, 2.958, 1.509], [3.248, 8.292, 1.767], [8.534, 2.175, 10.487], [4.541, 3.222, 4.661], [3.258, 0.33, 2.834], [5.741, 7.901, 1.769], [10.434, 7.287, 9.718], [4.842, 5.159, 2.553], [4.631, 7.277, 7.662], [3.708, 5.168, 9.169], [1.726, 4.678, 4.589], [2.611, 6.045, 2.579], [2.945, 10.581, 11.129], [8.027, 9.5, 5.24], [4.646, 1.898, 1.41], [1.95, 1.365, 0.704], [10.231, 10.005, 0.067], [9.785, 2.917, 6.857], [2.766, 3.889, 0.201], [10.358, 6.552, 5.117], [0.58, 11.295, 10.408], [8.319, 4.74, 4.109], [6.567, 2.273, 3.057], [9.32, 7.57, 0.741], [0.972, 6.096, 10.591], [9.685, 0.28, 1.719], [3.824, 9.982, 8.641], [10.308, 3.966, 9.709], [9.642, 9.849, 8.762], [7.569, 11.361, 3.484], [11.247, 5.027, 7.31], [6.489, 2.101, 8.599], [2.219, 5.612, 6.886], [10.993, 1.479, 8.655], [7.312, 11.202, 9.882], [9.433, 8.055, 7.107], [1.32, 11.145, 5.186], [0.479, 7.531, 6.869], [5.73, 5.876, 0.177], [2.972, 3.039, 2.873], [6.035, 3.261, 11.044], [8.235, 4.759, 11.222], [10.8, 4.176, 4.867], [10.663, 9.088, 4.776]], "Ta": [[6.577, 1.514, 10.44], [4.75, 1.838, 3.326], [0.522, 5.677, 5.729], [10.871, 6.644, 11.483], [3.528, 4.761, 4.002], [11.071, 8.448, 8.312], [1.112, 9.109, 5.571], [3.744, 0.353, 0.71], [11.323, 0.124, 0.484], [1.698, 7.774, 2.644], [8.153, 1.314, 2.298], [4.257, 6.585, 1.359], [11.397, 3.337, 8.197], [4.546, 9.063, 7.232]], "Te": [[0.311, 0.664, 7.079], [1.41, 2.845, 1.823], [5.929, 9.276, 0.508], [9.398, 9.26, 1.588], [6.743, 4.439, 0.793], [5.902, 2.521, 6.824], [7.13, 6.208, 4.185]], "Ti": [[1.575, 11.421, 3.373], [2.058, 10.463, 9.494], [3.935, 5.607, 7.255]], "W": [[9.626, 3.346, 11.299], [9.288, 8.019, 5.31], [7.845, 9.706, 9.058], [6.765, 10.859, 5.076], [9.208, 3.393, 5.211], [2.406, 4.953, 10.364]]}}, "run_times": ["melt and quench on the learned potential PET-MAD-S 1.6 (with VASP's single points, to correct its pressure), 6 runs (100 to 103 atoms): 7,285 to 11,240 s each on 4 vCPUs (AMD EPYC).", "r²SCAN+rVV10 relaxation in VASP, 6 runs (100 to 103 atoms): 661 to 3,902 s each on 16 vCPUs (AMD EPYC, Intel Xeon).", "r²SCAN response to a field in VASP, 4 runs (100 to 103 atoms): 2,985 to 5,094 s each on 16 vCPUs (AMD EPYC).", "r²SCAN response to a field in VASP (again, by damped steps, as the Born charges had missed their sum rule) (100 atoms): 3,833 s on 16 vCPUs (AMD EPYC).", "r²SCAN+rVV10 force constants in VASP, 4 runs (100 to 103 atoms): 685 to 2,546 s each on 16 vCPUs (AMD EPYC).", "r²SCAN+rVV10 elastic constants in VASP, 6 runs (100 to 103 atoms): 1,175 to 1,677 s each on 16 vCPUs (AMD EPYC, Intel Xeon).", "HSE06 levels in VASP, 4 runs (100 to 103 atoms): 256 to 308 s each on 16 vCPUs (AMD EPYC, Intel Xeon).", "r²SCAN optical spectrum in VASP, 4 runs (100 to 103 atoms): 592 to 1,199 s each on 16 vCPUs (AMD EPYC, Intel Xeon)."]}